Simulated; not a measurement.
{"formula": "Y5Ga4", "space_group": "C2/m", "property": "plasma frequency and Fermi velocity", "method": {"name": "r²SCAN", "program": "The DFT code and BoltzTraP2 26.3.1", "known_error": "In our tests on 28 metals, its plasma frequencies missed the measured ones by 13% in the median and were mostly too high, most of all in the magnets Fe and FeSn, at 1.7 and 2.6 times the measured."}, "notes": ["BoltzTraP2 interpolated the bands from 765 irreducible k-points. The sums over the Fermi surface are at 300 K, without spin–orbit coupling. The plasma frequency is Drude's, unscreened. All electrons are taken to have one mean free path λ, which isn't calculated. Correlations that make electrons heavier are left out.", "These are the figures of the magnetic order that is given, and can change much with that order."], "caution": "The crystal's structure or ground state is in some doubt; see the notes after the results.", "values": {"plasma_frequency_eV": 2.14, "rms_fermi_velocity_1e5_m_per_s": 3.03, "resistivity_times_mean_free_path_1e-16_ohm_m2": 34.8, "lowest_plasma_frequency_eV": 2.02, "highest_plasma_frequency_eV": 2.23, "resistivity_times_mean_free_path_along_best_axis_1e-16_ohm_m2": 31.7, "resistivity_times_mean_free_path_along_worst_axis_1e-16_ohm_m2": 37.7, "spin_polarisation_of_current_percent": 37}, "structure": {"cell": {"a": 10.882, "b": 4.41, "c": 10.051, "beta": 112.07}, "sites": [["Y", "2a", 0, 0, 0], ["Y", "4i", 0.1019, 0, 0.3918], ["Y", "4i", 0.2412, 0, 0.8224], ["Ga", "4i", 0.3865, 0, 0.3917], ["Ga", "4i", 0.4512, 0, 0.1673]], "relaxed_in": "r²SCAN", "starting_structure": "a calculated one from the Alexandria database"}, "ground_state": {"method": "r²SCAN", "program": "dft", "energy_above_hull_meV_per_atom": 29, "magnetic_order": "ferromagnetic"}, "notes_on_the_results": {"notes": ["The plasma frequency is 2.23 eV at 12° from [10−1], 2.18 along b and 2.02 at 8° from [101], with a root mean square of 2.14.", "The resistivity times λ is 31.7 × 10⁻¹⁶ Ω m² at 12° from c, 35.5 along b and 37.7 at 12° from the normal to the bc plane, with a harmonic mean of 34.8.", "The mean plasma frequency is 1.78 eV for the majority spin and 1.20 eV for the minority spin, which add in squares. In these sums the two spins have 0.36 and 0.12 states per eV and atom, with root-mean-square velocities of 2.90 and 3.38 × 10⁵ m/s. With one relaxation time, the current's spin polarisation is 37%, in favour of the majority spin.", "The remaining notes are on the crystal's structure and ground state.", "DFT often gives a metal weak moments that the real one lacks, so this one's may not be real."]}, "run_times": {"this_property": ["r²SCAN single point with band energies, 5 runs (9 atoms, 480 k-points, spin-polarised): from 43 s (bands at 112 k-points) to 65 s (bands at 765 k-points) on 16 vCPUs (AMD EPYC), summing to 4.3 min.", "BoltzTraP2, band interpolation and Boltzmann transport, 3 runs (9 atoms): from 3 s (14 bands, 112 irreducible k-points) to 5 s (15 bands, 765 irreducible k-points) on 4 vCPUs (AMD EPYC), summing to 11 s.", "Together these used 70 vCPU-minutes."]}}